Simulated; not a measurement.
{"formula": "HgTl2Te", "space_group": "R-3m", "property": "orbital make-up of the electronic states", "method": {"name": "r²SCAN+rVV10, with Löwdin's projections of the states", "program": "our DFT code", "known_error": "In our tests on 61 crystals, our DFT code and VASP agreed within 0.05 eV on a centre and 1 point on a share nine times in ten, but another choice of orbitals often changes a share by 10 to 60% of itself, and typically moves a centre by 0.1 eV, or by 0.3 for an early metal's d and 0.7 for a metal's p."}, "notes": ["Our DFT code projects the states on free atoms' orbitals, made orthogonal by Löwdin's method, and our own script averages over energy, so counts and shares are approximate.", "A shell's centre is the mean energy of the middle 80% of its filled states, over all its element's atoms, and its marks are the means around their 10% and 90% points. Its count includes its share of the bonds, so a formally empty shell has one too.", "Energies are from the valence-band top, and states are counted down to −17 eV. A shell may have gaps between its marks, so its centre is a mean and needn't be a level. Weight in a distant band can pull a mark far out, and the centre too.", "The shares of the highest filled and the lowest empty state are means over any states that are degenerate with them. Those within 0.3 eV can differ, since a flatter band nearby can outweigh that state.", "The rest of the states lies in shells that aren't named, such as most elements' outer s, or in no orbital, as between the atoms. Most metals' empty p shells aren't projected on, so their neighbours' counts and shares take in part of that weight.", "These states are calculated without spin–orbit coupling, which would split Hg 5d, Te 5p and Tl 6p, and could mix or swap the make-up of the band edges.", "The remaining notes are on the crystal's structure and ground state.", "With spin–orbit coupling a gap in r²SCAN+rVV10 is usually too narrow, so it needn't be nearer the real one than the gap without."], "caution": "The crystal's structure or ground state is in some doubt; see the notes after the results.", "structure": {"cell": {"a": 5.029, "c": 17.582}, "sites": [["Hg", "3a", 0, 0, 0], ["Tl", "6c", 0, 0, 0.2537], ["Te", "3b", 0, 0, 0.5]], "relaxed_in": "r²SCAN+rVV10", "starting_structure": "a calculated one from the Alexandria database"}, "values": {"filled_shells": {"Hg 5d": {"electrons_per_atom": 9.9, "centre_eV": -7.2, "lower_mark_eV": -7.6, "upper_mark_eV": -6.8}, "Tl 6s": {"electrons_per_atom": 1.9, "centre_eV": -5.57, "lower_mark_eV": -7.8, "upper_mark_eV": -1.5}, "Tl 6p": {"electrons_per_atom": 1.4, "centre_eV": null, "lower_mark_eV": null, "upper_mark_eV": -1.3}, "Te 5s": {"electrons_per_atom": 1.7, "centre_eV": -10.88, "lower_mark_eV": -12.2, "upper_mark_eV": -7.7}, "Te 5p": {"electrons_per_atom": 4.3, "centre_eV": -2.18, "lower_mark_eV": -5.6, "upper_mark_eV": -0.9}}, "shares_within_0.3_eV_of_the_valence_band_top_percent": {"Te 5p": 66, "Tl 6s": 25, "Tl 6p": 6, "the rest": 2}, "shares_within_0.3_eV_of_the_conduction_band_bottom_percent": {"Tl 6p": 73, "Te 5s": 9, "Te 5p": 5, "Tl 6s": 2, "the rest": 11}, "shares_of_the_highest_filled_state_percent": {"Te 5p": 66, "Tl 6s": 30, "the rest": 4}, "shares_of_the_lowest_empty_state_percent": {"Tl 6p": 71, "Te 5s": 15, "Te 5p": 2, "Hg 5d": 1, "the rest": 10}}, "ground_state": {"method": "r²SCAN+rVV10", "program": "our DFT code", "energy_above_hull_meV_per_atom": 23, "magnetic_order": "none"}, "notes_on_the_results": {"notes": ["Part of Tl 6p lies far down, among the s bands, which pull its lower mark down to −9.9 eV, and can pull its centre too, which comes out at −3.84 eV, so neither is given as a value.", "The remaining notes are on the crystal's structure and ground state.", "The crystal's relaxation began in space group C2/m with 4 atoms in the primitive cell, and ended within 0.03 Å of the higher symmetry of space group R-3m.", "In r²SCAN+rVV10, a gap as narrow as this crystal's is often half the real one, or less."]}, "run_times": {"this_property": ["Our DFT code, r²SCAN+rVV10 single point with density of states (4 atoms, 245 k-points, 1,690-point k-mesh for the density of states): 22 s on 16 vCPUs (Intel Xeon)."]}}